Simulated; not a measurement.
{"formula": "KOs(PO4)2", "space_group": "R-3", "property": "band gap", "method": {"name": "HSE06, without phonons or spin–orbit coupling", "program": "dft", "known_error": "In our one test on a magnet of a 4d or 5d metal HSE06's gap was about 2 eV wider than the measured one, and in 44 magnetic insulators of 3d metals it missed by 0.7 eV on average."}, "notes": ["Whether the gap is direct is judged in the zone of the magnetic cell, which is twice as large as the crystal's primitive cell and folds its bands.", "Spin–orbit coupling, which is left out, may change this gap.", "The remaining notes are on the crystal's structure and ground state.", "The magnetic orders were compared without spin–orbit coupling, which is strong on Os, and can change which is lowest.", "r²SCAN can choose the wrong magnetic order, or give one to a crystal that really has none."], "caution": "The crystal's structure or ground state is in some doubt; see the notes after the results.", "values": {"band_gap_eV": 2.34, "gap_type": "indirect", "least_direct_gap_eV": 2.4, "band_gap_with_spin_orbit_eV": null}, "structure": {"cell": {"a": 4.792, "c": 25.224}, "sites": [["K", "3a", 0, 0, 0], ["Os", "3b", 0, 0, 0.5], ["P", "6c", 0, 0, 0.235], ["O", "6c", 0, 0, 0.2937], ["O", "18f", 0.016, 0.3819, 0.8786]], "relaxed_in": "r²SCAN", "starting_structure": "a calculated one, made by putting other elements into a structure from the Materials Project or the Crystallography Open Database and relaxing it with the learned potential PET-OMat"}, "ground_state": {"method": "r²SCAN", "program": "dft", "energy_above_hull_meV_per_atom": 9, "band_gap_eV": 1.09, "band_gap_with_spin_orbit_eV": 0.95, "magnetic_order": "antiferromagnetic"}, "notes_on_the_results": {"notes": ["HSE06 with spin–orbit coupling isn't set up here for magnets. The change that the coupling makes in r²SCAN would leave a gap of 2.19 eV, but what it does to this partly filled shell there needn't hold in HSE06.", "The remaining notes are on the crystal's structure and ground state.", "A non-collinear magnetic order, of which none was calculated, is likely to be lower."]}, "run_times": {"this_property": ["HSE06 single point with band energies (24 atoms, 30 k-points, bands at 8 k-points, spin-polarised): 77 s on 16 vCPUs (Intel Xeon)."]}}